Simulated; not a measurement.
{"formula": "ZnAlBS4", "space_group": "I-4", "property": "spin–orbit splittings at the band edges", "method": {"name": "r²SCAN with spin–orbit coupling", "program": "dft", "known_error": "In our tests on 11 semiconductors with no atom heavier than tellurium, r²SCAN's split-off energies were typically 5% under the measured ones (in Carrier and Wei, arXiv:cond-mat/0403409), while its gaps are usually too narrow, and its spin splittings have had only one test against measurement (Sakano et al., arXiv:1205.3005)."}, "notes": ["The bands, and so the gap, were made self-consistent with spin–orbit coupling, with no atom moved.", "Coordinates of k are in the reciprocal axes of the conventional cell.", "The remaining notes are on the crystal's structure and ground state.", "The gap in r²SCAN is typically 20 to 30% too narrow, by our tests."], "structure": {"cell": {"a": 5.352, "c": 9.155}, "sites": [["Zn", "2a", 0, 0, 0], ["Al", "2b", 0, 0, 0.5], ["B", "2c", 0, 0.5, 0.25], ["S", "8g", 0.213, 0.2765, 0.36]], "relaxed_in": "r²SCAN", "starting_structure": "a calculated one, made by putting other elements into a structure from the Materials Project or the Crystallography Open Database and relaxing it with the learned potential PET-OMat"}, "values": {"r²SCAN_gap_without_the_coupling_eV": 3.45, "r²SCAN_gap_with_the_coupling_eV": 3.44, "valence_top_at": "near k = (0.54, 0.06, 0)", "conduction_bottom_at": "Γ", "valence_spin_splitting_meV": 5, "conduction_spin_splitting_meV": 0, "conduction_spin_splitting_coefficient_α_eV_Å": "under 0.05"}, "ground_state": {"method": "r²SCAN", "program": "dft", "energy_above_hull_meV_per_atom": 28, "magnetic_order": "none"}, "notes_on_the_results": {"notes": ["Without the coupling, neither edge is a threefold level that lies clear of the other bands, so no split-off energy is given.", "Spins at the valence edge: the band's two branches lie 5.0 meV apart. The edge is a valley away from the k-points at which time reversal makes them meet, so it has no linear coefficient.", "Spins at the conduction edge: the band's two branches lie within 1 meV of each other. Near Γ they have no splitting that is linear in k, or one with a coefficient under 0.05 eV Å."]}, "run_times": {"this_property": ["r²SCAN+SOC single point with band energies (7 atoms, 75 k-points, with a search for the band edges over many further k-points): 17 s on 16 vCPUs (AMD EPYC)."]}}